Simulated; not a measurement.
{"formula": "InAsS3", "space_group": "Pnma", "property": "point defect", "of": {"defect": "N on S's site", "site": ["S", "4c", 0.3162, 0.25, 0.2001]}, "method": {"name": "HSE06 supercell at one k-point, with the atoms held where r²SCAN+rVV10 left them after a search in PBEsol, and corrected for its size", "program": "VASP 6.6.1, with our DFT code for the band gap and the permittivities, and pydefect 0.10.1 for the correction"}, "notes": ["Only the nearest neighbours are listed, so longer bonds may be left out.", "The remaining notes are on the crystal's structure and ground state.", "The gap in r²SCAN+rVV10 is typically 20 to 30% too narrow, by our tests."], "structure": {"cell": {"a": 9.501, "b": 3.68, "c": 13.216}, "sites": [["In", "4c", 0.1467, 0.25, 0.0414], ["As", "4c", 0.0479, 0.25, 0.634], ["S", "4c", 0.0011, 0.25, 0.8794], ["S", "4c", 0.1583, 0.25, 0.4807], ["S", "4c", 0.3162, 0.25, 0.2001]], "relaxed_in": "r²SCAN+rVV10", "starting_structure": "a guess, made by putting other elements into another crystal's structure, and relaxing or resizing it with learned potentials"}, "values": {"host_band_gap_eV": 1.66, "stable_charges": [1, -1], "transition_levels": [{"charges": "+1/-1", "above_valence_band_eV": 1.05, "below_conduction_band_eV": 0.61}]}, "ground_state": {"method": "r²SCAN+rVV10", "program": "our DFT code", "energy_above_hull_meV_per_atom": 43, "magnetic_order": "none"}, "notes_on_the_results": {"notes": ["Charges from +1 to −1 were calculated, in a supercell of 60 atoms whose images lie 9.5 Å apart. There, at one mean-value k-point, away from Γ, VASP relaxed twelve defect structures with PBEsol, and then, with r²SCAN+rVV10, the best at each charge that the defect held. A relaxation stops, often at its first step in the second functional, once it is predicted to gain under 4 meV more in the first or 8 meV in the second, and that gain is counted. One that runs out of steps may have up to 50 meV left. The size correction (after Kumagai and Oba) uses a static permittivity of 12 to 30 by axis. Of three sites it is on the one that is lowest at a charge of −1, by 0.44 and 1.32 eV in PBEsol. Its other charges were started only there, and on another site its levels may differ.", "VASP then ran HSE06 on three of the defect's structures and on the perfect cell, with the atoms held. Those are the states that were stable in r²SCAN or might become so, and the hybrid hasn't tested any other charge. The valence-band top is the perfect cell's highest level, moved by r²SCAN's step from its k-point to the true top, and the gap of 1.7 eV is HSE06's by our DFT code.", "As the Fermi level rises through the gap, the defect's charge goes from +1 to −1. (+1/−1) lies 1.05 eV above the valence-band top and 0.61 eV below the conduction-band bottom. It takes more than one electron at once (negative U), and there the charge 0 lies 0.59 eV higher by a hydrogen-like estimate.", "Counting from the valence-band top, the study from r²SCAN+rVV10's energies, in the same gap, has (+1/−1) at 0.88 eV.", "At a charge of −1, it has 2 As at 1.86 Å and 1 In at 2.25 Å, where S had 2 As at 2.41 Å and 1 In at 2.64 Å, and lies 0.6 Å off the site. At a charge of +1, it has 1 S at 1.79 Å, 2 As at 1.97 Å and 1 In at 2.56 Å, where S had 2 As at 2.41 Å and 1 In at 2.64 Å, and lies 1.5 Å off the site, and 2 As atoms have moved 1.0 to 1.1 Å off their sites.", "The remaining notes are on the crystal's structure and ground state.", "An estimate puts this formula's other structure higher. It rests on a stored DFT result in our DFT code's r²SCAN, shifted by a fit to the scale of our DFT code's r²SCAN+rVV10. Only the shift depends on a structure that a learned potential relaxed."], "on_the_method": {"known_error": "Only two deep acceptors' levels were checked, which were 0.06 and 0.13 eV deeper than measured."}}, "run_times": {"this_property": ["Our DFT code, r²SCAN single point, 2 runs (20 atoms): 17 s (20 k-points) and 25 s (84 k-points) on 4 vCPUs (AMD EPYC).", "Our DFT code, r²SCAN single point with band energies (20 atoms, 20 k-points, bands at 68 k-points): 10 s on 16 vCPUs (AMD EPYC).", "Our DFT code, r²SCAN single point with band energies, 3 runs (20 atoms, 20 k-points): from 14 s (bands at 7 k-points) to 28 s (bands at 18 k-points) on 4 vCPUs (AMD EPYC), summing to 58 s.", "Our DFT code, HSE06 single point with band energies (20 atoms, 32 k-points, bands at 3 k-points): 3.2 min on 32 vCPUs (Intel Xeon).", "Our DFT code, r²SCAN single point with band energies (20 atoms, 48 k-points, bands at 4 k-points): 23 s on 4 vCPUs (Intel Xeon).", "Our DFT code, r²SCAN DFPT Γ-point phonons, permittivity and Born charges with their ground state (20 atoms, 60 k-points, further k-points of its own for the field's response): 4.6 min on 16 vCPUs (Intel Xeon).", "pydefect, finite-size charge corrections, 13 runs: 2 to 3 s each on 4 vCPUs, summing to 30 s.", "Its runs, timed or not, include those on the perfect crystal, and the semilocal search for the defect's structures."]}}